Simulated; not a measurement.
{"formula": "CsLiS", "space_group": "P4/nmm", "property": "effective masses", "method": {"name": "r²SCAN+rVV10 without spin–orbit coupling or phonons, as the bare bands' conductivity masses, averaged over each edge's carriers at 300 K", "program": "The DFT code and BoltzTraP2 26.3.1", "known_error": "In our tests against HSE06 with spin–orbit coupling, r²SCAN's mean masses were 8% off for the electrons of 12 semiconductors and 13% off for the holes of nine, which were mostly too light."}, "notes": ["A carrier's mass is the harmonic mean over directions.", "The distance to the next band is the least at one k-point, among the states within 0.1 eV of the edge.", "Spin–orbit coupling splits a degenerate valence top, and can make the holes' density-of-states mass lighter.", "Values are capped at 50 mₑ. A heavier mass is only rough, and the interpolation's noise can make it far too light.", "The remaining notes are on the crystal's structure and ground state.", "The gap in r²SCAN+rVV10 is typically 20 to 30% too narrow, by our tests."], "values": {"electron_mass_mₑ": 0.72, "electron_masses_by_direction_mₑ": {"in the ab plane": 0.48, "along c": "over 50"}, "electron_density_of_states_mass_mₑ": 1.5, "effective_density_of_conduction_states_at_300_K_per_cm3": 4.6e+19, "conduction_bottom_at": "Z", "distance_to_the_next_conduction_band_eV": 0.85, "hole_mass_mₑ": 1.8, "hole_masses_by_direction_mₑ": {"in the ab plane": 1.2, "along c": 10}, "hole_density_of_states_mass_mₑ": 4.0, "effective_density_of_valence_states_at_300_K_per_cm3": 2e+20, "valence_top_at": "Z", "distance_to_the_next_valence_band_eV": 0.0}, "structure": {"origin_choice": 2, "cell": {"a": 4.44, "c": 7.721}, "sites": [["Cs", "2c", 0.25, 0.25, 0.3438], ["Li", "2a", 0.75, 0.25, 0], ["S", "2c", 0.25, 0.25, 0.8389]], "relaxed_in": "r²SCAN+rVV10", "starting_structure": "a calculated one from the Alexandria database"}, "ground_state": {"method": "r²SCAN+rVV10", "program": "dft", "energy_above_hull_meV_per_atom": 0, "magnetic_order": "none"}, "notes_on_the_results": {"notes": ["Electrons, whose edge lies at Z: 0.48 mₑ in the ab plane and 88 along c, with a harmonic mean of 0.72. Their density-of-states mass, with all bands and valleys, is 1.50 mₑ. At the edge's own wavevector, the next band lies 1.69 eV higher. Among the states within 0.1 eV of the edge, that vertical distance falls to about 0.85 eV.", "Two bands meet at the valence top, to within 5 meV."]}, "run_times": {"this_property": ["r²SCAN+rVV10 single point with band energies, 2 runs (6 atoms, 75 k-points): 5 s (bands at 1 k-point) and 7 s (bands at 50 k-points) on 4 vCPUs (Intel Xeon).", "r²SCAN+rVV10 single point with band energies, 5 runs (6 atoms, 75 k-points): from 4 s to 10 s (both of those: bands at 320 k-points) on 16 vCPUs, summing to 32 s.", "BoltzTraP2, band interpolation and Boltzmann transport (6 atoms, 4 bands, 709 irreducible k-points): 26 s on 4 vCPUs (AMD EPYC).", "Together these used 11 vCPU-minutes."]}}